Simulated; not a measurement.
{"formula": "Sr2GaNbO6", "space_group": "I4/m", "property": "point defect", "of": {"defect": "Nb vacancy"}, "method": {"name": "HSE06 supercell at one k-point, with the atoms held where r²SCAN left them after a search in PBEsol, and corrected for its size", "program": "VASP 6.6.1, with our DFT code for the band gap and the permittivities, and pydefect 0.10.1 for the correction", "known_error": "This sort of defect wasn't checked systematically, but donors' levels deeper than 0.1 eV were 0.3 eV from measured ones on average, and anion vacancies' 0.5 eV."}, "notes": ["Charges from +3 to −5 were calculated, in a supercell of 60 atoms whose images lie 9.6 Å apart. There, at one mean-value k-point, away from Γ, VASP relaxed 72 defect structures with PBEsol, and then, with r²SCAN, the best at each charge that the defect held. A relaxation stops, often at its first step in the second functional, once it is predicted to gain under 4 meV more in the first or 8 meV in the second, and that gain is counted. One that runs out of steps may have up to 50 meV left. The size correction (after Kumagai and Oba) uses a static permittivity of 28 to 31 by axis.", "Each charge's spin was chosen at a k-point that splits degenerate levels, and in PBEsol unless another came close there, so a higher one may be the true one. Only the nearest neighbours are listed, so longer bonds may be left out.", "In such a compound of Nb, HSE06's gap may be too wide as well as too narrow, and the levels' depths err with it.", "The remaining notes are on the crystal's structure and ground state.", "In a wide-gap oxide of Ti, V, Nb, Ta, Mo or W, the gap in r²SCAN is typically 0 to 15% below the measured edge of absorption, by our tests."], "caution": "Some of these results are doubtful; see the notes after them.", "values": {"host_band_gap_eV": 4.96, "stable_charges": null, "transition_levels": [{"charges": "+3/+2", "above_valence_band_eV": 0.96, "below_conduction_band_eV": 4.0}, {"charges": "+2/-1", "above_valence_band_eV": null, "below_conduction_band_eV": null}, {"charges": "-1/-5", "above_valence_band_eV": 1.96, "below_conduction_band_eV": 3.0}]}, "structure": {"cell": {"a": 5.562, "c": 7.929}, "sites": [["Sr", "4d", 0, 0.5, 0.25], ["Ga", "2a", 0, 0, 0], ["Nb", "2b", 0, 0, 0.5], ["O", "4e", 0, 0, 0.2501], ["O", "8h", 0.2218, 0.2779, 0]], "relaxed_in": "r²SCAN", "starting_structure": "a calculated one from the Materials Cloud three-dimensional crystals database, as copied in the data set Massive Atomic Diversity"}, "ground_state": {"method": "r²SCAN", "program": "our DFT code", "energy_above_hull_meV_per_atom": 0, "magnetic_order": "none"}, "notes_on_the_results": {"notes": ["VASP then ran HSE06 on ten of the defect's structures and on the perfect cell, with the atoms held. Those are the states that were stable in r²SCAN or might become so, and the hybrid hasn't tested any other charge. The valence-band top is the perfect cell's highest level, moved by r²SCAN's step from its k-point to the true top, and the gap of 5.0 eV is HSE06's by our DFT code.", "The study in r²SCAN has these doubts. The closed shell at a charge of +1 came out unstable beside a stable open one, from whose structure it wasn't started. So a lower form or spin of it may have been missed, and its energy and levels aren't settled. With the Fermi level at the conduction-band bottom, Ga on Nb's site and a distant vacancy of Ga together cost 1.7 eV less, so there this vacancy may turn into such a pair. The hybrid ran only on its structures, so a level beside a charge of +1 isn't settled here either.", "As the Fermi level rises through the gap, the defect's charge seems to go from +3 to +2, then −1, then −5. (+3/+2) lies 0.96 eV above the valence-band top and 4.00 eV below the conduction-band bottom. (+2/−1) isn't settled, and came out 1.70 eV above the valence-band top and 3.26 eV below the conduction-band bottom. It takes more than one electron at once (negative U), and there the charge +1 lies 0.28 eV higher and 0 lies 0.23 eV higher. (−1/−5) lies 1.96 eV above the valence-band top and 3.00 eV below the conduction-band bottom. It takes more than one electron at once (negative U), and there the charge −2 lies 0.29 eV higher, −3 lies 0.49 eV higher and −4 lies 0.40 eV higher.", "Counting from the valence-band top, the study from r²SCAN's energies, in the same gap, has (+3/+2) at 1.17 eV; (+2/−1) at 1.68 eV; (−1/−5) at 1.90 eV. Not all of that study's levels are settled.", "At a charge of −5, its 6 nearest O (at first 1.98 Å away) move about 0.15 Å outwards. At a charge of −1, one O atom nearby moves 1.5 Å, and then has 2 O at 1.48 Å. At a charge of +2, with one unpaired electron and 73% of the atoms' spin on two O, one O atom nearby moves 1.5 Å, and then has 2 O at 1.43 Å, while one other O atom moves 1.4 Å, and 5 atoms have between them formed 3 O–O bonds of 1.39 to 1.44 Å. At a charge of +3, with two unpaired electrons and 85% of the atoms' spin on four O, one O atom nearby moves 1.5 Å, and then has 2 O at 1.38 to 1.41 Å, while one other O atom moves 1.3 Å, and 5 atoms have between them formed 3 O–O bonds of 1.31 to 1.41 Å.", "At a charge of +2, HSE06 leaves a force of 1.7 eV/Å, net of any in the perfect cell, on an atom, so that state might gain up to some tenths of an eV by relaxing.", "At a charge of −3 or above, the vacancy's holes can bond the anions around it in many ways. So further starting structures brought those anions together, or moved one towards the empty site. The most promising new structures, if any, were also relaxed in r²SCAN, and count where it finds them clearly lower. A still lower one isn't ruled out. At a charge of −5 the correction for the cell's size is 3.2 eV. It takes the charge as a point, and hasn't been tested here at so high a charge, so what rests on that state is less sure than usual.", "In r²SCAN another spin lay about as low at a charge of +3. The hybrid wasn't run with that spin, so such a charge may be more stable than it seems here."]}, "run_times": {"this_property": ["Our DFT code, r²SCAN single point (10 atoms, 4×4×4 k-mesh): 7 s on 4 vCPUs (AMD EPYC).", "Our DFT code, HSE06 single point with band energies (10 atoms, 4×4×4 k-mesh, bands at 4 k-points): 27 s on 16 vCPUs (AMD EPYC).", "Our DFT code, r²SCAN single point with band energies (10 atoms, 6×6×6 k-mesh, bands at 4 k-points): 10 s on 4 vCPUs (AMD EPYC).", "Our DFT code, r²SCAN DFPT Γ-point phonons, permittivity and Born charges with their ground state (10 atoms, 4×4×4 k-mesh, further k-points of its own for the field's response): 14 s on 16 vCPUs (AMD EPYC).", "pydefect, finite-size charge corrections, 98 runs: 2 to 5 s each on 4 vCPUs, summing to 3.5 min.", "Its runs, timed or not, include those on the perfect crystal, and the semilocal search for the defect's structures."]}}